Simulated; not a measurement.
{"formula": "WAlGe", "space_group": "P3_212", "property": "plasma frequency and Fermi velocity", "method": {"name": "r²SCAN", "program": "The DFT code and BoltzTraP2 26.3.1", "known_error": "In our tests on 28 metals, its plasma frequencies missed the measured ones by 13% in the median and were mostly too high, most of all in the magnets Fe and FeSn, at 1.7 and 2.6 times the measured."}, "notes": ["BoltzTraP2 interpolated the bands from 185 irreducible k-points. The sums over the Fermi surface are at 300 K, without spin–orbit coupling. The plasma frequency is Drude's, unscreened. All electrons are taken to have one mean free path λ, which isn't calculated. Correlations that make electrons heavier are left out."], "values": {"plasma_frequency_eV": 2.86, "rms_fermi_velocity_1e5_m_per_s": 2.74, "resistivity_times_mean_free_path_1e-16_ohm_m2": 18.5, "lowest_plasma_frequency_eV": 2.38, "highest_plasma_frequency_eV": 3.65, "resistivity_times_mean_free_path_along_best_axis_1e-16_ohm_m2": 12.8, "resistivity_times_mean_free_path_along_worst_axis_1e-16_ohm_m2": 23.9}, "structure": {"cell": {"a": 4.817, "c": 6.675}, "sites": [["W", "3a", 0.163, 0.837, "2/3"], ["Al", "3a", 0.5006, 0.4994, "2/3"], ["Ge", "3a", 0.827, 0.173, "2/3"]], "relaxed_in": "r²SCAN", "starting_structure": "a calculated one, made by putting other elements into a structure from the Materials Project or the Crystallography Open Database and relaxing it with the learned potential PET-OMat"}, "ground_state": {"method": "r²SCAN", "program": "dft", "energy_above_hull_meV_per_atom": 20, "magnetic_order": "none"}, "notes_on_the_results": {"notes": ["The plasma frequency is 2.38 eV in the ab plane and 3.65 along c, with a root mean square of 2.86. On their own k-mesh, these sums have 0.62 states per eV and atom at the Fermi level.", "The resistivity times λ is 23.9 × 10⁻¹⁶ Ω m² in the ab plane and 12.8 along c, with a harmonic mean of 18.5."]}, "run_times": {"this_property": ["r²SCAN single point with band energies (9 atoms, 384 k-points, bands at 80 k-points): 25 s on 4 vCPUs (Intel Xeon).", "r²SCAN single point with band energies, 2 runs (9 atoms, 384 k-points): 16 s (bands at 185 k-points) and 32 s (bands at 320 k-points) on 16 vCPUs (Intel Xeon).", "BoltzTraP2, band interpolation and Boltzmann transport, 2 runs (9 atoms, 3 bands): 4 s (80 irreducible k-points) and 4 s (185 irreducible k-points) on 4 vCPUs (AMD EPYC).", "Together these used 15 vCPU-minutes."]}}